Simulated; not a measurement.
{"formula": "Pd3S2", "space_group": "R32", "property": "phonon spectrum", "method": {"name": "harmonic phonons by finite displacements in r²SCAN", "program": "The DFT code for the forces and phonopy 4.13 for the dynamical matrices, with our own scripts for the force constants, their interpolation and the sums", "known_error": "In our tests on crystals that r²SCAN makes metals without moments, the entropy at 298 K was typically 2% from the measured one and at worst 13% too low (13 crystals), the highest optical frequency at Γ, without any longitudinal shift, typically 4% and at worst 14% (14), and the zone's boundary wasn't tested. Those tests had phonopy's usual interpolation, and not this one, which hasn't been tested against measurement. It's least sure for the softest sound waves, which it can make too stiff or too soft, and so for the displacements, above all in layers, chains or molecules."}, "notes": ["The force constants are from frozen waves at 6 distinct wavevectors, on a superlattice that is at least 12 Å across.", "The electrons are smeared by 0.15 eV, which weakens any anomaly that comes from the Fermi surface.", "The sums over the modes are given whether or not the crystal survives to each temperature, and leave out anharmonicity, thermal expansion and the electrons' part.", "The k-points can move a metal's low modes far: in our tests a denser mesh raised one by half in one metal, and made a large imaginary one real in another.", "An instability that the Fermi surface causes between the calculated wavevectors could be missed, as could a weak one to a uniform strain.", "The Debye temperature is that of a Debye spectrum with the same mean frequency, and can lie far from the usual one, which rests on the sound waves.", "Wavevectors q are in the reciprocal axes of the conventional cell."], "values": {"has_imaginary_modes": false, "highest_frequency_cm-1": 312, "optical_frequencies_at_gamma_cm-1": [115, 135, 135, 165, 176, 176, 215, 215, 234, 265, 282, 282], "frequencies_at_zone_boundary_cm-1": {"q = (1/2, 0, 1/2)": [57, 74, 91, 108, 109, 139, 149, 165, 189, 233, 241, 259, 270, 276, 277], "q = (0, 1/2, 1)": [61, 73, 85, 89, 131, 146, 160, 164, 179, 227, 251, 253, 264, 304, 312], "q = (0, 0, 3/2)": [64, 64, 88, 124, 124, 146, 146, 180, 186, 246, 258, 258, 279, 291, 291]}, "dispersion_cm-1": {"(ζ, 0, 0)": {"ζ = 0": [0, 0, 0, 115, 135, 135, 165, 176, 176, 215, 215, 234, 265, 282, 282], "ζ = 3/8*": [43, 50, 87, 102, 129, 136, 164, 176, 177, 223, 239, 255, 261, 279, 286], "ζ = 3/4*": [59, 69, 88, 94, 130, 149, 160, 173, 180, 232, 244, 256, 279, 287, 294], "ζ = 9/8*": [61, 61, 86, 94, 132, 154, 158, 173, 182, 235, 244, 259, 276, 287, 294], "ζ = 3/2": [61, 73, 85, 89, 131, 146, 160, 164, 179, 227, 251, 253, 264, 304, 312]}, "(ζ, ζ, 0)": {"ζ = 0": [0, 0, 0, 115, 135, 135, 165, 176, 176, 215, 215, 234, 265, 282, 282], "ζ = 1/6*": [35, 40, 73, 106, 132, 136, 165, 176, 177, 220, 238, 241, 267, 272, 286], "ζ = 1/4*": [47, 56, 90, 99, 133, 134, 163, 176, 176, 225, 240, 262, 264, 270, 294], "ζ = 1/3*": [55, 69, 91, 92, 132, 140, 161, 172, 177, 231, 240, 258, 265, 287, 302], "ζ = 1/2": [61, 73, 85, 89, 131, 146, 160, 164, 179, 227, 251, 253, 264, 304, 312]}, "(0, 0, ζ)": {"ζ = 0": [0, 0, 0, 115, 135, 135, 165, 176, 176, 215, 215, 234, 265, 282, 282], "ζ = 3/8*": [31, 32, 75, 110, 121, 133, 164, 169, 186, 219, 232, 246, 259, 281, 281], "ζ = 3/4": [51, 63, 83, 100, 130, 131, 161, 179, 185, 233, 242, 252, 272, 280, 285], "ζ = 9/8*": [57, 61, 93, 94, 135, 155, 163, 166, 185, 240, 246, 263, 282, 284, 292], "ζ = 3/2": [64, 64, 88, 124, 124, 146, 146, 180, 186, 246, 258, 258, 279, 291, 291]}}, "density_of_states": {"bin_width_cm-1": 20, "percent_of_modes": [0, 1, 4, 9, 9, 5, 9, 7, 10, 6, 0, 9, 10, 10, 9, 2]}, "mean_frequency_cm-1": 177, "mean_frequency_by_element_cm-1": {"Pd": 132, "S": 246}, "debye_temperature_of_the_mean_frequency_K": 340, "widest_gap_cm-1": 20, "branch_groups": [{"branches": 9, "range_cm-1": [0, 194], "kinetic_energy_percent": {"Pd": 91}}, {"branches": 6, "range_cm-1": [214, 312], "kinetic_energy_percent": {"S": 86, "Pd": 14}}], "zero_point_energy_meV_per_atom": 33.0, "vibrational_free_energy_meV_per_atom": {"50 K": 32, "100 K": 29, "200 K": 10, "298 K": -19, "600 K": -150, "1000 K": -384}, "vibrational_entropy_J_per_K_mol_atoms": {"50 K": 3.5, "100 K": 10.9, "200 K": 23.8, "298 K": 32.8, "600 K": 49.5, "1000 K": 62.1}, "isochoric_heat_capacity_J_per_K_mol_atoms": {"50 K": 6.8, "100 K": 15.0, "200 K": 21.4, "298 K": 23.2, "600 K": 24.5, "1000 K": 24.8}, "isochoric_specific_heat_at_298_K_J_per_g_K": 0.303, "mean_on_site_force_constant_N_per_m": {"Pd": 130, "S": 119}, "rms_displacement_along_one_axis_at_298_K_Å": {"Pd": 0.089, "S": 0.084}, "rms_displacement_along_one_axis_at_0_K_Å": {"Pd": 0.039, "S": 0.049}, "rms_displacement_by_axis_at_298_K_Å": {"Pd": {"c": 0.086, "perpendicular to c": 0.09}, "S": {"c": 0.084, "perpendicular to c": 0.084}}}, "structure": {"cell": {"a": 6.17, "c": 7.815}, "sites": [["Pd", "9d", 0.7422, 0, 0], ["S", "6c", 0, 0, 0.2409]], "relaxed_in": "r²SCAN", "starting_structure": "a calculated one from the Alexandria database"}, "ground_state": {"method": "r²SCAN", "program": "dft", "energy_above_hull_meV_per_atom": 114, "magnetic_order": "none"}, "notes_on_the_results": {"notes": ["For the interpolation, each force constant is shared among its pair's periodic images, with weights that fall as the seventh power of their distance, and the shares are then adjusted to meet Born and Huang's conditions of rotational invariance and zero stress. That leaves the modes at the superlattice's own wavevectors as they were calculated.", "The zone's boundary is listed only where a wave doubles the cell. The softest mode there has 89% of its kinetic energy on Pd and 11% on S, and moves the atoms mostly perpendicular to c. Pd moves furthest.", "The dispersion's lines are in the reciprocal axes of the conventional cell, and run from Γ up to the wave that doubles the primitive cell. A point with * is interpolated, which is least sure for the lowest branches, and can make a real mode imaginary, or an imaginary one real."]}, "run_times": {"this_property": ["r²SCAN single point (5 atoms, 1,024 k-points): 26 s on 4 vCPUs (Intel Xeon).", "r²SCAN single point, 36 runs: from 14 s (5 atoms, 1,024 k-points) to 2.0 min (20 atoms, 256 k-points) on 16 vCPUs (Intel Xeon), summing to 26 min.", "phonopy, phonon spectrum and thermal properties from given force constants (5 atoms): 2 s on 4 vCPUs (AMD EPYC).", "phonopy, phonon spectrum and thermal properties from given force constants (5 atoms): 1 s on 1 vCPU (Intel Xeon).", "phonopy, phonon density of states from given force constants (5 atoms): 1 s on 1 vCPU (Intel Xeon).", "phonopy, phonon dispersion from given force constants (5 atoms): 1 s on 1 vCPU (Intel Xeon).", "Together these used 7.0 vCPU-hours."]}}